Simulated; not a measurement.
{"formula": "C14H15N3O5S2", "space_group": "P1", "property": "relaxed structure and formation energy", "method": {"name": "r²SCAN+rVV10", "program": "dft", "known_error": "On molecular and organic crystals with hydrogen in our tests, none with a Hubbard U, it put 14 formation energies 0.1 eV per atom below their measured enthalpies, and made volumes 5% too small, on average. Its competing phases and elements may have used any of our builds. Put on one zero, their energies agreed within 0.13 meV per atom in nine of ten, but about one magnetic run in fifty ended in another state."}, "notes": ["The hull is built from a list of measured and predicted phases of these elements, in the same method. Most of those were relaxed by a learned potential and then loosely by DFT, which in a few left the potential's cell as it was.", "The formation energy leaves out zero-point energy, which matters with so much hydrogen, and in our tests those of compounds rich in N–H bonds lay 0.06 to 0.19 eV per atom below their measured enthalpies.", "The cohesive energy is relative to free atoms, and not to free molecules.", "An organic compound can lie far above the hull and still keep, since its bonds change only over high barriers.", "The groups are judged by their atoms' distances, and leave out bonds to metals.", "A label such as C1 counts that element's sites, in the structure's order.", "The formation energy is relative to graphite, H₂ molecules, O₂ molecules, N₂ molecules and orthorhombic S₈.", "Our list of phases has no other structure of this formula, so none was compared.", "In a crystal of molecules, the gap in r²SCAN+rVV10 was typically 35 to 45% narrower than by G₀W₀ in our tests."], "values": {"formation_energy_eV_per_atom": -0.227, "energy_above_hull_meV_per_atom": 275, "cohesive_energy_eV_per_atom": 4.78, "band_gap_eV": 2.12, "gap_is_direct": true, "least_direct_gap_eV": 2.12, "density_g_per_cm3": 1.57, "volume_Å3_per_atom": 10.02, "magnetic_order": "none", "covalent_groups_of_non_metals_per_formula_unit": {"C8H11N2S": 1, "C6H4NO5S": 1}, "dimensions_of_bonding": 0, "is_polar": true, "nearest_neighbours_Å": {"H–N": 1.01, "C–H": 1.08, "O–N": 1.23, "C–N": 1.32, "C–C": 1.38, "O–S": 1.45, "C–S": 1.73}, "neighbours": {"C1 and C27": "2 H at 1.09 Å (106 to 110° apart), 1 C at 1.50 Å and 1 S at 1.81 to 1.83 Å (C–C–S 106 to 118°)", "C2 and C4": "2 N at 1.32 Å (122° apart) and 1 S at 1.73 to 1.74 Å", "C3, C6, C7, C8, C9, C10, C11, C12, C17, C18, C19, C20, C21, C23, C24, C25, C26 and C28": "1 H at 1.08 to 1.09 Å and 2 C at 1.38 to 1.40 Å (C–C–C 118 to 121°)", "C5 and C22": "3 C at 1.39 to 1.50 Å", "C13 and C15": "2 C at 1.39 Å (121° apart) and 1 S at 1.78 Å", "C14 and C16": "2 C at 1.38 to 1.39 Å and 1 N at 1.46 to 1.47 Å", "H1, H2, H4, H6, H8, H11, H12, H13, H15, H16, H17, H18, H19, H20, H22, H23, H24, H26, H27, H28, H29 and H30": "1 C at 1.08 to 1.09 Å", "H3": "1 N at 1.03 Å, facing 1 O at 1.74 Å (N–H···O 175°)", "H5, H7, H9, H21 and H25": "1 N at 1.02 Å, facing 1 O at 1.75 to 1.99 Å (N–H···O 159 to 173°)", "H10 and H14": "1 N at 1.01 to 1.02 Å, facing 1 O at 2.06 to 2.11 Å (N–H···O 154 to 162°)", "O1, O2, O3, O6, O7 and O8": "1 S at 1.45 to 1.47 Å", "O4, O5, O9 and O10": "1 N at 1.23 Å", "N1, N2, N3 and N6": "2 H at 1.01 to 1.03 Å (115 to 118° apart) and 1 C at 1.32 Å", "N4 and N5": "2 O at 1.23 Å (124° apart) and 1 C at 1.46 to 1.47 Å", "S1 and S2": "3 O at 1.45 to 1.47 Å and 1 C at 1.78 Å", "S3 and S4": "2 C at 1.73 to 1.83 Å (103 to 105° apart)"}, "lowest_mixture_of_other_formulas": [{"formula": "(NH4)2CO3·H2O", "space_group": "Pnma", "share_of_atoms": 0.436, "formation_energy_eV_per_atom": -0.855, "structure_is_from": "OQMD"}, {"formula": "C", "share_of_atoms": 0.333}, {"formula": "(NH4)2S5", "space_group": "P2_1/c", "share_of_atoms": 0.144, "formation_energy_eV_per_atom": -0.3, "structure_is_from": "the Materials Project"}, {"formula": "(NH4)2SO4", "space_group": "Pna2_1", "share_of_atoms": 0.048, "formation_energy_eV_per_atom": -0.92, "structure_is_from": "the Materials Project"}, {"formula": "H2O", "space_group": "R-3", "share_of_atoms": 0.038, "formation_energy_eV_per_atom": -1.067, "structure_is_from": "the Materials Project"}], "energy_above_that_mixture_meV_per_atom": 275}, "structure": {"cell": {"a": 5.958, "b": 7.772, "c": 17.174, "alpha": 79.88, "beta": 88.14, "gamma": 86.59}, "sites": [["C", "1a", 0, 0, 0], ["C", "1a", 0.032, 0.7479, 0.3899], ["C", "1a", 0.0419, 0.0697, 0.2126], ["C", "1a", 0.0706, 0.3418, 0.9214], ["C", "1a", 0.0911, 0.0124, 0.0793], ["C", "1a", 0.2563, 0.9951, 0.2312], ["C", "1a", 0.3066, 0.9393, 0.0979], ["C", "1a", 0.3885, 0.9301, 0.1736], ["C", "1a", 0.4712, 0.4093, 0.1719], ["C", "1a", 0.4889, 0.2507, 0.6007], ["C", "1a", 0.4768, 0.7715, 0.7115], ["C", "1a", 0.5202, 0.4874, 0.0945], ["C", "1a", 0.5798, 0.2447, 0.5258], ["C", "1a", 0.5848, 0.7805, 0.6384], ["C", "1a", 0.582, 0.838, 0.7698], ["C", "1a", 0.6155, 0.3175, 0.6535], ["C", "1a", 0.6177, 0.4203, 0.2321], ["C", "1a", 0.7166, 0.5758, 0.0773], ["C", "1a", 0.7927, 0.3042, 0.5046], ["C", "1a", 0.7938, 0.8513, 0.6221], ["C", "1a", 0.7885, 0.9136, 0.7551], ["C", "1a", 0.8138, 0.5109, 0.215], ["C", "1a", 0.8287, 0.3782, 0.6343], ["C", "1a", 0.8624, 0.5886, 0.1373], ["C", "1a", 0.894, 0.9188, 0.6811], ["C", "1a", 0.9155, 0.3717, 0.5588], ["C", "1a", 0.9692, 0.5298, 0.2795], ["C", "1a", 0.9599, 0.0794, 0.137], ["H", "1a", 0.0553, 0.9766, 0.6693], ["H", "1a", 0.0794, 0.4206, 0.5416], ["H", "1a", 0.0971, 0.9363, 0.4538], ["H", "1a", 0.1219, 0.5922, 0.2555], ["H", "1a", 0.1046, 0.6043, 0.8786], ["H", "1a", 0.1263, 0.9476, 0.9619], ["H", "1a", 0.2578, 0.54, 0.3898], ["H", "1a", 0.3221, 0.9908, 0.2897], ["H", "1a", 0.3488, 0.709, 0.4308], ["H", "1a", 0.3432, 0.1687, 0.9291], ["H", "1a", 0.3198, 0.3382, 0.1852], ["H", "1a", 0.3253, 0.2025, 0.6184], ["H", "1a", 0.3155, 0.7138, 0.7225], ["H", "1a", 0.399, 0.3882, 0.9082], ["H", "1a", 0.4089, 0.887, 0.0531], ["H", "1a", 0.4066, 0.4788, 0.0475], ["H", "1a", 0.5558, 0.8721, 0.1873], ["H", "1a", 0.5796, 0.3571, 0.2923], ["H", "1a", 0.7539, 0.6354, 0.0168], ["H", "1a", 0.7929, 0.1381, 0.1231], ["H", "1a", 0.8287, 0.9549, 0.4121], ["H", "1a", 0.8649, 0.296, 0.4466], ["H", "1a", 0.8738, 0.8531, 0.5647], ["H", "1a", 0.8671, 0.9664, 0.8011], ["H", "1a", 0.8307, 0.5398, 0.8983], ["H", "1a", 0.9227, 0.4282, 0.6775], ["H", "1a", 0.8614, 0.9118, 0.0065], ["H", "1a", 0.937, 0.1201, 0.2572], ["H", "1a", 1.0137, 0.4051, 0.3173], ["H", "1a", 1.0152, 0.6586, 0.1242], ["O", "1a", 0.2118, 0.8206, 0.8524], ["O", "1a", 0.2802, 0.3055, 0.415], ["O", "1a", 0.2801, 0.0322, 0.5085], ["O", "1a", 0.2839, 0.6596, 0.5909], ["O", "1a", 0.3233, 0.2812, 0.7457], ["O", "1a", 0.53, 0.9423, 0.9062], ["O", "1a", 0.5306, 0.6293, 0.9022], ["O", "1a", 0.575, 0.0823, 0.4053], ["O", "1a", 0.5747, 0.7117, 0.5135], ["O", "1a", 0.6316, 0.3801, 0.7796], ["N", "1a", -0.0015, 0.5056, 0.8968], ["N", "1a", 0.2338, 0.6674, 0.3966], ["N", "1a", 0.2871, 0.2952, 0.9272], ["N", "1a", 0.4733, 0.7126, 0.5768], ["N", "1a", 0.5167, 0.326, 0.7321], ["N", "1a", 0.9833, 0.8907, 0.4197], ["S", "1a", 0.4171, 0.1592, 0.4579], ["S", "1a", 0.4538, 0.8077, 0.8657], ["S", "1a", 0.8186, 0.6757, 0.3389], ["S", "1a", 0.8604, 0.1948, 0.9443]], "relaxed_in": "r²SCAN+rVV10", "before_relaxation": {"source": "a measured one from the Crystallography Open Database", "space_group": "P1", "cell": {"a": 6.04, "b": 7.786, "c": 17.468, "alpha": 81.37, "beta": 89.32, "gamma": 87.06}, "sites": [["C", "1a", 0, 0, 0], ["C", "1a", 0.0013, 0.7661, 0.3949], ["C", "1a", 0.0232, 0.0695, 0.2105], ["C", "1a", 0.0734, 0.3394, 0.9268], ["C", "1a", 0.0837, 0.0115, 0.0801], ["C", "1a", 0.2314, 0.9979, 0.2315], ["C", "1a", 0.293, 0.9396, 0.1017], ["C", "1a", 0.3671, 0.933, 0.1768], ["C", "1a", 0.461, 0.4126, 0.1741], ["C", "1a", 0.4736, 0.2555, 0.6047], ["C", "1a", 0.4756, 0.7754, 0.7178], ["C", "1a", 0.5149, 0.4866, 0.0999], ["C", "1a", 0.5642, 0.2564, 0.5309], ["C", "1a", 0.5797, 0.7897, 0.6461], ["C", "1a", 0.5832, 0.8365, 0.7775], ["C", "1a", 0.5968, 0.3176, 0.6594], ["C", "1a", 0.6001, 0.425, 0.2354], ["C", "1a", 0.7072, 0.5749, 0.0871], ["C", "1a", 0.7724, 0.3188, 0.5131], ["C", "1a", 0.7848, 0.8619, 0.6322], ["C", "1a", 0.7864, 0.912, 0.7657], ["C", "1a", 0.7932, 0.5145, 0.2228], ["C", "1a", 0.8062, 0.3809, 0.6436], ["C", "1a", 0.8458, 0.5893, 0.1481], ["C", "1a", 0.8861, 0.9232, 0.6923], ["C", "1a", 0.8926, 0.3811, 0.57], ["C", "1a", 0.9432, 0.5355, 0.2885], ["C", "1a", 0.9482, 0.0768, 0.1355], ["H", "1a", 0.0228, 0.9727, 0.684], ["H", "1a", 0.0323, 0.4232, 0.5583], ["H", "1a", 0.0491, 0.9574, 0.4469], ["H", "1a", 0.082, 0.5824, 0.2689], ["H", "1a", 0.0956, 0.5815, 0.8937], ["H", "1a", 0.125, 0.9657, 0.9693], ["H", "1a", 0.2269, 0.5904, 0.3877], ["H", "1a", 0.2805, 0.9932, 0.2821], ["H", "1a", 0.2976, 0.7292, 0.4308], ["H", "1a", 0.3252, 0.1851, 0.9452], ["H", "1a", 0.3307, 0.3539, 0.183], ["H", "1a", 0.3337, 0.214, 0.6166], ["H", "1a", 0.3383, 0.7265, 0.7256], ["H", "1a", 0.3817, 0.369, 0.9197], ["H", "1a", 0.3844, 0.8954, 0.0653], ["H", "1a", 0.4222, 0.477, 0.0588], ["H", "1a", 0.5078, 0.885, 0.1906], ["H", "1a", 0.5638, 0.3733, 0.2851], ["H", "1a", 0.7439, 0.6251, 0.0371], ["H", "1a", 0.8075, 0.1253, 0.1219], ["H", "1a", 0.8223, 0.9622, 0.4139], ["H", "1a", 0.8315, 0.3191, 0.4637], ["H", "1a", 0.8517, 0.8686, 0.5836], ["H", "1a", 0.8554, 0.9545, 0.8058], ["H", "1a", 0.8622, 0.5285, 0.9033], ["H", "1a", 0.8861, 0.422, 0.6816], ["H", "1a", 0.8971, 0.9074, 0.0045], ["H", "1a", 0.9323, 0.1132, 0.2471], ["H", "1a", 0.9749, 0.4243, 0.3207], ["H", "1a", 0.9749, 0.6494, 0.1389], ["O", "1a", 0.2221, 0.8072, 0.8574], ["O", "1a", 0.2633, 0.3253, 0.4238], ["O", "1a", 0.2751, 0.0439, 0.5037], ["O", "1a", 0.2775, 0.6756, 0.5942], ["O", "1a", 0.31, 0.2739, 0.7475], ["O", "1a", 0.5292, 0.9379, 0.912], ["O", "1a", 0.5421, 0.6277, 0.9056], ["O", "1a", 0.5582, 0.1158, 0.4057], ["O", "1a", 0.5655, 0.7249, 0.5211], ["O", "1a", 0.6119, 0.3688, 0.7865], ["N", "1a", 0.0021, 0.5019, 0.9055], ["N", "1a", 0.198, 0.686, 0.4057], ["N", "1a", 0.2841, 0.2925, 0.9311], ["N", "1a", 0.4664, 0.7259, 0.5831], ["N", "1a", 0.5, 0.32, 0.7369], ["N", "1a", 0.9519, 0.9119, 0.4216], ["S", "1a", 0.4039, 0.1791, 0.4597], ["S", "1a", 0.4599, 0.8014, 0.871], ["S", "1a", 0.7926, 0.6866, 0.3441], ["S", "1a", 0.8643, 0.1928, 0.9468]]}}, "measured": ["Measured at 100 K: a = 6.040 Å, b = 7.786 Å, c = 17.468 Å, α = 81.37°, β = 89.32° and γ = 87.06° (Fun et al., Acta Crystallographica E, 2008; COD 2218828). The relaxed volume is 3.7% smaller. In the measured cell, the relaxed fractional coordinates put every atom but H within 0.23 Å of its measured place, and every H within 0.38 Å. A measured place of H is often rough, above all where it was found with X-rays, which hardly see H and put it too near the atom that it is bonded to."], "notes_on_the_results": {"notes": ["DFT reaches this structure both by itself and after a learned potential has taken the relaxation's first steps. No distortion of lower symmetry was looked for, except any that an order of spins or orbitals brings, so the crystal may be unstable against one.", "The strongest bonds, judged by their lengths, form separate C₈H₁₁N₂S and C₆H₄O₅NS groups, and the shortest contact between those is H–O at 1.74 Å. Between atoms other than H it is O–N at 2.76 Å.", "No moments survive from a start with parallel spins.", "The band gap is direct, at the zone-boundary point k = (0.5, 0, 0). The valence bands are as high at a point near k = (0.31, −0.11, 0.28), to within 0.01 eV. Here k is in the reciprocal axes of the conventional cell."]}, "run_times": {"relaxation_and_ground_state": ["The learned potential PET-MAD, first guess at the structure, which DFT may not use (78 atoms): 79 s on 4 vCPUs (AMD EPYC).", "r²SCAN+rVV10 single point, 2 runs (78 atoms, 12 k-points, spin-polarised): 25 to 35 s each on 16 vCPUs.", "r²SCAN+rVV10 relaxation, 3 runs (78 atoms): from 46 s (8 k-points, 16 steps) to 1.7 min (12 k-points, 13 steps) on 16 vCPUs (Intel Xeon), summing to 4.0 min.", "r²SCAN+rVV10 single point with band energies, 2 runs (78 atoms, 12 k-points): 1.8 min (bands at 30 k-points) and 1.8 min (bands at 68 k-points) on 16 vCPUs (Intel Xeon).", "Together these used 2.4 vCPU-hours."]}}